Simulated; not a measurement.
{"formula": "Mg6CdZnO8", "space_group": "P4/mmm", "property": "band gap", "method": {"name": "HSE06, without phonons or spin–orbit coupling, but for the values that name the coupling", "program": "dft", "known_error": "In our tests on 31 oxides and halides of Zn, Cd, Ga, In, Ge, Sn or Sb, HSE06's gap was nearly always narrower than the measured one, by 0.55 eV on average."}, "notes": ["Whether the gap is direct is left open, since the calculated cell is nearly 8 copies of a smaller one, whose bands it folds together."], "structure": {"cell": {"a": 4.311, "c": 8.585}, "sites": [["Mg", "1a", 0, 0, 0], ["Mg", "1c", 0.5, 0.5, 0], ["Mg", "4i", 0, 0.5, 0.2446], ["Cd", "1b", 0, 0, 0.5], ["Zn", "1d", 0.5, 0.5, 0.5], ["O", "2e", 0, 0.5, 0.5], ["O", "2f", 0, 0.5, 0], ["O", "2g", 0, 0, 0.2336], ["O", "2h", 0.5, 0.5, 0.2478]], "relaxed_in": "r²SCAN", "starting_structure": "a calculated one from the Alexandria database"}, "values": {"band_gap_eV": 2.95, "gap_type": null, "least_direct_gap_eV": null, "band_gap_with_spin_orbit_eV": 2.95}, "ground_state": {"method": "r²SCAN", "program": "dft", "energy_above_hull_meV_per_atom": 77, "band_gap_eV": 2.02, "magnetic_order": "none"}, "notes_on_the_results": {"notes": ["Spin–orbit coupling doesn't change the gap in r²SCAN on this structure, and so is taken not to change HSE06's."]}, "run_times": {"this_property": ["HSE06 single point (16 atoms, 64 k-points): 18 s on 16 vCPUs (AMD EPYC).", "r²SCAN+SOC single point with band energies (16 atoms, 64 k-points, with a search for the band edges over many further k-points): 9 s on 16 vCPUs (AMD EPYC).", "Together these used 7.2 vCPU-minutes.", "Of these, the runs added for a study of the band edges with spin–orbit coupling (methods run: r²SCAN+SOC) used 2.4 vCPU-minutes.", "A calculation may also rest on runs that weren't added for it."]}}